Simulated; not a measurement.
{"formula": "BaLaS2", "space_group": "R-3m", "property": "optical response and colour of a metal", "method": {"name": "r²SCAN+rVV10", "program": "dft", "known_error": "In our tests on 21 metals, its reflectance near 633 nm missed the measured one by 4 percentage points in the median, but by 19 to 28 in copper, TiN and AuAl₂, and in an earlier test by 38 in VN."}, "notes": ["The spectrum is that of independent particles, without local fields or spin–orbit coupling. The free electrons' damping isn't calculated, but taken as 0.1 eV. The transitions between bands are smeared by 0.1 eV, and their lifetimes, which would smooth peaks and dips, are left out.", "A reflectance is a flat surface's at normal incidence, and the colour is that of its mirror reflection in daylight. They and ε are means over polarisations. The film is free-standing and has that mean ε, and the sunlight is AM1.5G. The sphere is far smaller than the wavelength, and a value for a range is a mean over photon energy. The dip is the lowest clear local minimum from 390 to 750 nm, and its place is only rough.", "r²SCAN+rVV10 misplaces the f levels of La, so the transitions from or to them are unreliable.", "The lowest plasmon is taken as the first energy at which ε₁ rises through zero with an ε₂ under 2, or under 5 if that zero is sharp. The strongest peak of energy loss can lie far higher."], "structure": {"cell": {"a": 4.273, "c": 21.493}, "sites": [["Ba", "3a", 0, 0, 0], ["La", "3b", 0, 0, 0.5], ["S", "6c", 0, 0, 0.242]], "relaxed_in": "r²SCAN+rVV10", "starting_structure": "a calculated one from the Alexandria database"}, "values": {"unscreened_plasma_energy_of_free_electrons_eV": 4.13, "polarisation_of_plasmon_and_onset": "none, as they are those of the mean ε", "lowest_plasmon_eV": 1.75, "interband_onset_eV": null, "width_of_clear_window_above_plasmon_eV": 0.1, "reflectance_percent": {"450 nm": 6, "550 nm": 9, "633 nm": 10, "650 nm": 9}, "permittivity_at_633_nm": {"ε1": 1.3, "ε2": 1.9}, "dip_in_reflectance": {"wavelength_nm": 480, "reflectance_percent": 5}, "interband_ε2": {"0.5 eV": 3.7, "0.75 eV": 1.8, "1 eV": 0.81, "1.25 eV": 0.45, "1.5 eV": 0.54, "2 eV": 1.8, "3 eV": 0.36, "5 eV": 4.7}, "colour_CIELAB": {"L*": 36, "a*": 5, "b*": 10, "C*": 11}, "sunlight_absorbed_by_an_opaque_piece_percent": 56, "daylight_through_a_10_nm_film_percent": 84, "width_of_hyperbolic_range_eV": 0.0, "absorption_of_a_small_sphere_in_water_um2_per_um3": {"400 to 700 nm": 9.9, "700 to 1350 nm": 36}, "mean_interband_ε2_from_800_to_2500_nm": 1.2}, "ground_state": {"method": "r²SCAN+rVV10", "program": "dft", "energy_above_hull_meV_per_atom": 27, "magnetic_order": "none"}, "notes_on_the_results": {"notes": ["The free electrons' plasma energy is 4.13 eV (4.1 across c and 4.2 along c). With the transitions between bands, the lowest plasmon lies at 1.75 eV, where the mean ε₁ rises through zero and ε₂, with the free electrons' part, is 1.0. By axis, the lowest plasmons are: 1.72 eV across c and 1.82 eV along c.", "Up to 8 eV, the mean ε₂ of the transitions between bands has local peaks of 1.8 at 2.1 eV and 7.4 at 7.5 eV. It is already over 1 at 0.3 eV, the lowest energy that is looked at, so no onset is given. But it falls under 1 higher up. Counting only energies below 5 eV, it stays there longest from 2.51 eV, and that stretch ends at 3.67 eV. It stays under 1 from the plasmon up to 1.85 eV, which is a clear window of 0.10 eV.", "At 633 nm, by axis, ε is 1.5 + 2.5i across c and 0.86 + 0.77i along c. Depending on the polarisation, it reflects 14% across c and 4% along c, a contrast of 10 points.", "Between 0.5 and 5 eV, a small sphere of it in water absorbs with its most prominent peak at 1.42 eV, where its cross-section for each volume is 136 μm² per μm³ and ε is −3.7 + 1.0i for the polarisation that absorbs most. The sphere's plasmon needs ε₁ near −3.5 and a small ε₂.", "From 7.63 eV to 7.75 eV, ε₁ is negative for one polarisation and positive for another, and that is the widest of several such stretches. But to count as hyperbolic it has to be larger in size than ε₂ in both, and no such range is 0.05 eV wide. Within that stretch it comes nearest at 7.70 eV, where ε is −0.38 + 7.1i across c and 0.46 + 7.8i along c."]}, "run_times": {"this_property": ["r²SCAN+rVV10 single point with independent-particle optics (4 atoms, 500 k-points, 66 bands, k·p interpolation between the k-points): 49 s on 4 vCPUs (AMD EPYC)."]}}